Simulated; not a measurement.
{"what": "the Si 2p and O 1s XPS lines at a defect", "defect": "a dangling bond on Si, backed by three Si", "place": "0.6 Å into the Si from interface 4, the lower (001) face of Si under SiO₂", "stack": "HfO₂/SiO₂ on Si(001) (model 2)", "series": ["XPS lines: the dangling bonds of one stack, in a stack of HfO₂/SiO₂ on Si(001) (model 2)"], "model": "The clean cell has 289 atoms and is 10.9 × 10.9 Å in the plane. It repeats 16 Å of Si, 6 Å of amorphous SiO₂, 11 Å of amorphous HfO₂ and 6 Å of amorphous SiO₂, with no vacuum. The cell is a periodic stack of 16 Å of Si(001), at its own r²SCAN lattice in the plane, and 11 Å of amorphous HfO₂, of about 9.3 g/cm³, with 6 Å of amorphous SiO₂ between them on each side. The channel's two faces have 24 Si–O and 4 Si–H bonds, and 2 Si–Si between their own atoms. The film has just enough oxygen to close every shell. The learned potentials NEP89 and PET-MAD melted the film and cooled it over about 160 ps, with restraints that kept the faces' chosen bonds, the layers and a small dipole, and kept it from crystallising. It was chosen from several such quenches for a clean gap and a weak field in the channel, in r²SCAN. r²SCAN made and undid 48 defects in it, to let it settle, and relaxed its atoms and its period. A real interface has many local structures, and this is only one model. The disorder of so small a cell leaves a built-in field of about 0.6 V/nm in the film, in HSE06, which shifts its levels with depth.", "method": "XPS binding energies by ΔSCF in VASP 6.6.1, with plane waves to 420 eV and PAW potentials, in the screened hybrid HSE06, the meta-GGA r²SCAN and the GGA PBEsol, each self-consistent. A binding energy is the total energy with one core electron taken from one atom, less the ground state's, with the atoms held. The valence electrons relax about the hole. The hole is spherical and has no spin, and the other core electrons are frozen, so there are no multiplets, spin–orbit splittings, satellites or widths. The structures were relaxed beforehand in our DFT code's HSE06. The runs have the one k-point (¼, ¼, ¼). The electron leaves the cell, and the hole's periodic images are removed by this study's own solution of Komsa and Pasquarello's model, with the layers' calculated optical permittivities. That leaves a lone hole at its nearest interface, with the thick layer on each side going on for ever, and with any layer of under 8.5 Å between them as it is. No layer has free carriers. The defect has the lowest form that a search found near its site, from starts that were built by rule or proposed by learned potentials. It's named as it was built, and its bonds show what it became. Only a few of the added and near atoms have a hole. Most near ones were picked for a bond to an added atom or for the largest change of their potential in our DFT code, so they aren't typical. Each charge has the spin that a search for lower electronic states found in our DFT code, and keeps it with the hole. Of the charges that stayed at the defect, those given are up to three that HSE06 has lowest as the Fermi level crosses the gap of Si, with the one at its top, and the neutral one of a bare O vacancy. None under −4 was tried, and those over +4 only for some impurities and added protons. The defect's own images are removed by that model too, with static permittivities, and its cell is lined up with the clean stack at the far atoms. The PAW files are H, Hf_sv_GW, O and Si_GW. VASP's warning from BRMIX comes once, as a charged cell's run starts from neutral atoms' densities, and is harmless there. Where mixing didn't settle, a run went on by direct minimisation, and any error from FEXCP is that first try's.", "known_errors": "Against measurements, this study's HSE06 values (r²SCAN's at metals) were off on average by 0.32 eV (28.4%) in 55 shifts of atoms at interfaces or defects (with the right sign in 50 of the 51 of 0.3 eV or more), 0.33 eV (12.1%) in 16 shifts between layers (with the right sign in 16 of the 16 of 0.3 eV or more) and 0.42 eV (42% of a typical shift of 1 eV) in 38 lines counted from another element's or from a metal's Fermi level. Our marks are 25% with nine right signs in ten for each of the first two groups, and 0.5 eV for the third. By those, the first misses. Without GeO₂'s values, whose miss led us to change Ge's PAW file, the first group was 0.29 eV (26.6%) off, and the first misses. 49 more measured values have no calculated one. A measured peak's assignment to a bonding is itself often inferred, and some were measured on another shell, as Ga's and Ge's 3d. Of the shifts in the first two groups, Si's 36 were 0.20 eV (10.8%) off; O's 12 were 0.50 eV (32.1%) off. As a test of the frozen core, HSE06's shifts between gas molecules were set against all-electron ΔSCF in PySCF: Si 2p was, on average over 5 shifts, 0.26 eV (12%) too large; O 1s was, on average over 15 shifts, 0.02 eV (1%) off. In r²SCAN, a cell of twice the area moved six shifts in three clean stacks by up to 0.04 eV (4% of a shift of 1 eV), and a 4 × 4 mesh of k-points by up to 0.01. A shift between two layers includes this model's interface dipole. Its error can only be judged from the band offsets, which have the functional's own error too. In our DFT code's HSE06 its barrier for holes from Si into amorphous SiO₂, as a mean over its interfaces, is 0.63 eV (14%) under the median of 4 laboratories' measurements. In our DFT code's HSE06 its barrier for holes from amorphous HfO₂ into amorphous SiO₂, as a mean over its interfaces, is 0.32 eV (32%) under the median of 2 laboratories' measurements. Over this study's defects the size checks average 0.02, 0.03 and 0.07 eV at charges 0, ±1 and ±2 (about 9, 3 and 6% of the initial-state changes), though far-reaching forms have none. At ±3 and ±4, where few have one, the correction for the defect's images averages 0.4 eV (25%). No higher charge has one, so those are the least sure. ", "notes": ["An unpaired electron splits the lines of the atoms that it lies on, and the values are of the mean.", "A hole and its periodic images can pull an empty level under the filled ones, and the lowest state then has electrons in that level, which sudden photoemission need not put there. Where that happened or was likely, or the run didn't settle, the value is instead that of the state which direct minimisation reaches from the ground state's orbitals, with no empty bands, of which VASP warns. That is so in PBEsol for O171 in the clean stack and O240 in the clean stack.", "No value is given where the far atoms' levels don't move as a lone hole would move them, so that its images can't be removed. That is so in PBEsol for O133 in the clean stack.", "No value is given where it wasn't run, as r²SCAN's hole had drawn electrons into an empty level. That is so in HSE06 for Si6 in charge 0.", "No value is given where the hole pulls an empty level under the filled ones, and draws electrons into it, which sudden photoemission need not do. That is so in r²SCAN and PBEsol for Si6 in charge 0."], "conventions": "A shift is positive where the binding energy is higher, and counts from a layer's mean line in the clean stack: Si 2p from that of the Si and O 1s from that of the amorphous SiO₂ between interfaces 1 and 2. A mean line is that of the layer's regular inner atoms, with their mean initial state and the mean screening of up to three of them. A shift's initial-state part is that of the core's Kohn–Sham level in the ground state, and its final-state part is the rest, which comes from how the hole is screened. Each binding energy is calculated as a difference from the same line in a gas, and put on an absolute scale by the measured Si 2p at 107.3 eV in SiH₄ (as given in Ozaki, arXiv:1607.05544, 2016) and O 1s at 539.9 eV in H₂O (as given in Huang, J. Chem. Theory Comput., 20, 7990, 2024). A shift uses no measured value. The valence edge of Si is its bulk's, at the layer's middle in the clean stack, in each functional's own bands, and a crystal's includes spin–orbit coupling. Its distance from this cell's last filled level is our DFT code's, with r²SCAN's for PBEsol. A measurement from the Fermi level is higher by that level's height over the edge. An IAO charge is an atom's charge in our DFT code's intrinsic atomic orbitals, in HSE06, without the hole. Atoms keep their numbers in the clean stack. A depth counts from the plane that divides two layers, which an interface's own atoms can lie on either side of. Interface 1 is the upper (001) face of Si under SiO₂. Interface 2 is the first interface of SiO₂ with HfO₂. Interface 3 is the second interface of SiO₂ with HfO₂. Interface 4 is the lower (001) face of Si under SiO₂. Added atoms follow the last. A change is an atom's binding energy with the defect, less its own in the clean stack. Places in Å count from the defect's centre, with z across the layers. A size check is what a cell of twice the area, relaxed again, would add to a line's initial-state part, going by the potential at that atom in our DFT code's HSE06. The values don't include it.", "mean_lines_of_the_clean_stack": [{"line": "Si 2p", "layer": "Si", "inner_atoms": 64, "of_which_a_hole_counts_in_the_mean": 1, "shift_eV": "the zero", "Si 2p binding energy from the valence edge of Si, eV": {"HSE06": 99.16, "r²SCAN": 99.3, "PBEsol": 99.61}, "standard_deviation_of_their_initial_state_shifts_in_PBEsol_eV": 0.07, "slope_of_the_layer's_initial_state_shifts_along_z_in_PBEsol_eV_per_nm": 0.09, "part of the line that is screening by the other layers, in the continuum model, eV": 0.03}, {"line": "Si 2p", "layer": "amorphous SiO₂ between interfaces 1 and 2", "inner_atoms": 9, "of_which_a_hole_counts_in_the_mean": 3, "shift_eV": {"HSE06": 4.05, "r²SCAN": 4.13, "PBEsol": 3.73}, "Si 2p binding energy from the valence edge of Si, eV": {"HSE06": 103.21, "r²SCAN": 103.43, "PBEsol": 103.33}, "standard_deviation_of_their_initial_state_shifts_in_PBEsol_eV": 0.23, "slope_of_the_layer's_initial_state_shifts_along_z_in_PBEsol_eV_per_nm": -0.11, "part of the line that is screening by the other layers, in the continuum model, eV": -0.47}, {"line": "O 1s", "layer": "amorphous SiO₂ between interfaces 1 and 2", "inner_atoms": 13, "of_which_a_hole_counts_in_the_mean": 3, "shift_eV": "the zero", "O 1s binding energy from the valence edge of Si, eV": {"HSE06": 532.25, "r²SCAN": 532.54, "PBEsol": 532.67}, "standard_deviation_of_their_initial_state_shifts_in_PBEsol_eV": 0.13, "slope_of_the_layer's_initial_state_shifts_along_z_in_PBEsol_eV_per_nm": -0.11, "part of the line that is screening by the other layers, in the continuum model, eV": -0.52}, {"line": "O 1s", "layer": "amorphous HfO₂", "inner_atoms": 31, "of_which_a_hole_counts_in_the_mean": 3, "shift_eV": {"HSE06": -1.71, "r²SCAN": -1.77, "PBEsol": -1.64}, "O 1s binding energy from the valence edge of Si, eV": {"HSE06": 530.54, "r²SCAN": 530.77, "PBEsol": 531.03}, "standard_deviation_of_their_initial_state_shifts_in_PBEsol_eV": 0.25, "slope_of_the_layer's_initial_state_shifts_along_z_in_PBEsol_eV_per_nm": -0.56, "part of the line that is screening by the other layers, in the continuum model, eV": 0.01}, {"line": "Si 2p", "layer": "amorphous SiO₂ between interfaces 3 and 4", "inner_atoms": 10, "of_which_a_hole_counts_in_the_mean": 3, "shift_eV": {"HSE06": 3.47, "r²SCAN": 3.58, "PBEsol": 3.23}, "Si 2p binding energy from the valence edge of Si, eV": {"HSE06": 102.63, "r²SCAN": 102.89, "PBEsol": 102.83}, "standard_deviation_of_their_initial_state_shifts_in_PBEsol_eV": 0.31, "slope_of_the_layer's_initial_state_shifts_along_z_in_PBEsol_eV_per_nm": 0.22, "part of the line that is screening by the other layers, in the continuum model, eV": -0.57}, {"line": "O 1s", "layer": "amorphous SiO₂ between interfaces 3 and 4", "inner_atoms": 15, "of_which_a_hole_counts_in_the_mean": 3, "shift_eV": {"HSE06": -0.4, "r²SCAN": -0.38, "PBEsol": -0.34}, "O 1s binding energy from the valence edge of Si, eV": {"HSE06": 531.84, "r²SCAN": 532.16, "PBEsol": 532.34}, "standard_deviation_of_their_initial_state_shifts_in_PBEsol_eV": 0.23, "slope_of_the_layer's_initial_state_shifts_along_z_in_PBEsol_eV_per_nm": 0.22, "part of the line that is screening by the other layers, in the continuum model, eV": -0.47}], "the_same_atoms_in_the_clean_stack": [{"atom": "Si6", "place": "0.5 Å into the Si from interface 4", "bonds_angstrom": {"H116": 1.486, "Si16": 2.351, "Si9": 2.36, "Si5": 2.424}, "iao_charge": 0.07, "Si 2p shift, eV": {"HSE06": 0.05, "r²SCAN": 0.07, "PBEsol": 0.02}, "parts_of_PBEsol's_shift_eV": {"initial_state": -0.17, "final_state": 0.19}}, {"atom": "O115", "place": "1.1 Å into the amorphous SiO₂ from interface 4", "bonds_angstrom": {"Si214": 1.633, "Si5": 1.673}, "bond_angles_degrees": [130], "iao_charge": -0.89, "O 1s shift, eV": {"HSE06": -1.03, "r²SCAN": -1.02, "PBEsol": -0.97}, "parts_of_PBEsol's_shift_eV": {"initial_state": -0.23, "final_state": -0.74}}], "with_the_defect": [{"charge": "0", "net_spin_moment_mu_B": 1, "hirshfeld_spins_in_dft's_HSE06": {"Si6": 0.58}, "Fermi levels at which our DFT code's HSE06 has it lowest of the charges that stayed at the defect, in eV over the valence edge of Si where that layer comes nearest, in a gap of 1.13 eV": [0.0, 0.82], "place": "0.6 Å into the Si from interface 4", "atoms_with_a_hole": [{"atom": "Si6", "which": "0.0 Å from the defect's centre", "place": "0.6 Å into the Si from interface 4", "bonds_angstrom": {"Si16": 2.337, "Si9": 2.34, "Si5": 2.4}, "bond_angles_degrees": [106, 111, 112], "iao_charge": -0.03, "size_check_eV": -0.01}, {"atom": "O115", "which": "3.3 Å from the defect's centre", "place": "1.1 Å into the amorphous SiO₂ from interface 4", "bonds_angstrom": {"Si214": 1.633, "Si5": 1.671}, "bond_angles_degrees": [130], "iao_charge": -0.89, "O 1s shift, eV": {"HSE06": -1.05, "r²SCAN": -1.05, "PBEsol": -1.01}, "parts_of_PBEsol's_shift_eV": {"initial_state": -0.24, "final_state": -0.77}, "change_eV": {"HSE06": -0.01, "r²SCAN": -0.02, "PBEsol": -0.05}, "parts_of_PBEsol's_change_eV": {"initial_state": -0.01, "final_state": -0.04}, "size_check_eV": 0.0}], "near_atoms_angstrom": {"Si6": [0.0, 0.0, 0.0], "Si16": [-0.91, 1.86, 1.08], "Si9": [1.84, -0.87, 1.15], "Si5": [-1.6, -1.78, -0.16], "O115": [-1.56, -2.39, -1.71], "Si21": [-2.24, 0.52, 2.49], "Si22": [0.58, -2.26, 2.56], "O215": [0.84, -1.96, -2.73], "Si13": [-3.48, -0.87, 1.04], "Si14": [-0.85, -3.54, 1.23], "Si214": [-0.33, -3.07, -2.54], "Si30": [-0.84, -0.84, 3.82], "Si1": [3.53, -1.97, -0.09], "Si24": [0.52, 3.25, 2.38], "Si17": [3.16, 0.55, 2.53], "Si7": [-2.1, 3.5, -0.16], "O181": [2.94, -0.38, -2.98]}, "PBEsol's initial-state changes of the near atoms' lines, with no hole, eV": {"Si6 2p": 0.24, "Si16 2p": 0.1, "Si9 2p": 0.04, "Si5 2p": -0.01, "O115 1s": -0.01, "Si21 2p": 0.05, "Si22 2p": 0.03, "O215 1s": 0.02, "Si13 2p": 0.0, "Si14 2p": -0.01, "Si214 2p": 0.0, "Si30 2p": 0.0, "Si1 2p": 0.01, "Si24 2p": 0.02, "Si17 2p": 0.01, "Si7 2p": 0.02, "O181 1s": 0.0}}, {"charge": "−1", "net_spin_moment_mu_B": 0, "Fermi levels at which our DFT code's HSE06 has it lowest of the charges that stayed at the defect, in eV over the valence edge of Si where that layer comes nearest, in a gap of 1.13 eV": [0.83, 1.13], "place": "0.3 Å into the Si from interface 4", "atoms_with_a_hole": [{"atom": "Si6", "which": "0.0 Å from the defect's centre", "place": "0.3 Å into the Si from interface 4", "bonds_angstrom": {"Si16": 2.371, "Si9": 2.38, "Si5": 2.42}, "bond_angles_degrees": [97, 102, 102], "iao_charge": -0.31, "Si 2p shift, eV": {"HSE06": -1.47, "r²SCAN": -1.42, "PBEsol": -1.22}, "parts_of_PBEsol's_shift_eV": {"initial_state": -1.15, "final_state": -0.07}, "change_eV": {"HSE06": -1.51, "r²SCAN": -1.49, "PBEsol": -1.24}, "parts_of_PBEsol's_change_eV": {"initial_state": -0.97, "final_state": -0.27}, "size_check_eV": 0.01}, {"atom": "O115", "which": "3.3 Å from the defect's centre", "place": "1.1 Å into the amorphous SiO₂ from interface 4", "bonds_angstrom": {"Si214": 1.621, "Si5": 1.695}, "bond_angles_degrees": [129], "iao_charge": -0.9, "O 1s shift, eV": {"HSE06": -1.62, "r²SCAN": -1.58, "PBEsol": -1.44}, "parts_of_PBEsol's_shift_eV": {"initial_state": -0.71, "final_state": -0.73}, "change_eV": {"HSE06": -0.59, "r²SCAN": -0.56, "PBEsol": -0.48}, "parts_of_PBEsol's_change_eV": {"initial_state": -0.48, "final_state": 0.0}, "size_check_eV": 0.0}], "near_atoms_angstrom": {"Si6": [0.0, 0.0, 0.0], "Si16": [-0.98, 1.65, 1.4], "Si9": [1.64, -0.95, 1.44], "Si5": [-1.6, -1.81, 0.17], "O115": [-1.64, -2.52, -1.36], "O215": [0.75, -2.16, -2.48], "Si21": [-2.35, 0.4, 2.83], "Si22": [0.48, -2.38, 2.9], "O181": [2.84, -0.54, -2.65], "Si214": [-0.44, -3.23, -2.19], "Si13": [-3.56, -1.01, 1.37], "Si1": [3.38, -2.07, 0.3], "Si7": [-2.19, 3.33, 0.23], "Si155": [2.34, -2.08, -2.49], "Si14": [-0.96, -3.63, 1.56], "Si24": [0.39, 3.09, 2.71], "Si17": [3.02, 0.39, 2.85]}, "PBEsol's initial-state changes of the near atoms' lines, with no hole, eV": {"Si6 2p": -0.97, "Si16 2p": -0.44, "Si9 2p": -0.44, "Si5 2p": -0.55, "O115 1s": -0.48, "O215 1s": -0.32, "Si21 2p": -0.38, "Si22 2p": -0.38, "O181 1s": -0.15, "Si214 2p": -0.32, "Si13 2p": -0.35, "Si1 2p": -0.34, "Si7 2p": -0.33, "Si155 2p": -0.22, "Si14 2p": -0.34, "Si24 2p": -0.29, "Si17 2p": -0.29}}], "agreement_of_the_functionals_on_the_changes": {"margin": 0.1, "all methods": {"on_each_atom's_sign": {"agree": 2, "disagree": 0, "too_close_to_tell": 1}, "on_each_pair's_order": {"agree": 3, "disagree": 0}}, "r²SCAN against HSE06": {"on_each_atom's_sign": {"agree": 2, "disagree": 0, "too_close_to_tell": 1}, "on_each_pair's_order": {"agree": 3, "disagree": 0}, "mean_difference": 0.0133, "mean_absolute_difference_as_percent_of_the_mean_size": 2.8, "mean_absolute_difference_in_changes_between_atoms_as_percent_of_their_mean_size": 2.7}, "PBEsol against HSE06": {"on_each_atom's_sign": {"agree": 2, "disagree": 0, "too_close_to_tell": 1}, "on_each_pair's_order": {"agree": 3, "disagree": 0}, "mean_difference": 0.113, "mean_absolute_difference_as_percent_of_the_mean_size": 19.9, "mean_absolute_difference_in_changes_between_atoms_as_percent_of_their_mean_size": 20.7}}, "median minutes for one hole on 32 CPUs, with each functional starting from the last one's orbitals": {"PBEsol": 9.8, "r²SCAN": 12.0, "HSE06": 59.8}, "run_times": ["single points of the ground state in VASP, in PBEsol, then r²SCAN, then HSE06, 3 runs (288 to 289 atoms): 5,126 to 10,206 s each on 32 vCPUs (AMD EPYC).", "single points with a core hole in VASP, in PBEsol, then r²SCAN, then HSE06, 21 runs (288 to 289 atoms): 2,835 to 9,275 s each on 32 vCPUs (AMD EPYC, Intel Xeon).", "single points with a core hole and no empty bands in VASP, from PBEsol's ground state, in PBEsol, 2 runs (289 atoms): 731 to 908 s each on 32 vCPUs (AMD EPYC, Intel Xeon).", "single points with a core hole in VASP, in PBEsol, then r²SCAN (288 atoms): 1,990 s on 32 vCPUs (AMD EPYC)."]}